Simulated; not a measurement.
{"formula": "Cs4SnS4", "space_group": "P4_2/nmc", "property": "electric field gradients and quadrupole couplings", "method": {"name": "r²SCAN+rVV10", "program": "dft", "known_error": "In our tests on 74 crystals, 83 quadrupole couplings of various elements lay typically 10% from the measured ones, and within 25% four times in five, though small ones can be far off."}, "notes": ["The gradients are for atoms at rest. Vzz is the tensor's principal value of largest size. A coupling is the size of eQVzz/h, for the isotope's tabulated quadrupole moment Q (Stone, IAEA, INDC(NDS)-0833, 2021).", "Spin–orbit coupling is left out, which can move the gradients at and beside Sn. In our tests it moved some heavy elements' by next to nothing, and Bi's in Bi₂Se₃ by over half.", "The remaining notes are on the crystal's structure and ground state.", "The gap in r²SCAN+rVV10 is typically 20 to 30% too narrow, by our tests."], "caution": "The crystal's structure or ground state is in some doubt; see the notes after the results.", "structure": {"origin_choice": 2, "cell": {"a": 9.628, "c": 7.36}, "sites": [["Cs", "8g", 0.25, 0.0299, 0.6022], ["Sn", "2a", 0.75, 0.25, 0.75], ["S", "8g", 0.25, 0.5434, 0.0671]], "relaxed_in": "r²SCAN+rVV10", "starting_structure": "a calculated one from the Alexandria database"}, "values": {"sites": {"Cs": {"Vzz_1e21_V_per_m2": -5.89, "asymmetry": 0.75, "isotope": "133Cs", "quadrupole_coupling_size_MHz": 0.488, "highest_NQR_line_MHz": 0.098}, "Sn": {"Vzz_1e21_V_per_m2": 0.96, "asymmetry": 0.0}, "S": {"Vzz_1e21_V_per_m2": 14.2, "asymmetry": 0.13, "Vzz_axis": "towards a neighbouring Sn", "isotope": "33S", "quadrupole_coupling_size_MHz": 23.8, "highest_NQR_line_MHz": 11.9}}}, "ground_state": {"method": "r²SCAN+rVV10", "program": "dft", "energy_above_hull_meV_per_atom": 14, "magnetic_order": "none"}, "notes_on_the_results": {"notes": ["Among the atoms of S, Vzz lies along 4 different directions.", "By Löwdin's projections, S's p orbital along the axis of Vzz holds 1.33 electrons, and the two across it 1.71 each on average. These counts move charge from anions to cations, so they compare only between sites with like neighbours, and to about 0.03 electron. In our tests such counts followed large changes of a gradient, but not always those of about 10%.", "The remaining notes are on the crystal's structure and ground state.", "The crystal lies 14 meV per atom above another structure of this formula, one built by analogy with a form of Rb₄SnS₄, in space group P-43n."]}, "run_times": {"this_property": ["r²SCAN+rVV10 single point with electric field gradients (18 atoms, 54 k-points): 37 s on 4 vCPUs (Intel Xeon).", "r²SCAN+rVV10 single point (18 atoms, 54 k-points): 51 s on 4 vCPUs (Intel Xeon).", "Together these used 5.9 vCPU-minutes."]}}